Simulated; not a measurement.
{"formula": "LiAcZr2N4", "space_group": "Cmcm", "property": "Bader charges", "method": {"name": "r²SCAN, with Bader's analysis of the density", "program": "our DFT code", "known_error": "In our tests on over 100 crystals, our DFT code's and VASP's mean charges of an element differed by 0.01 e in the median, and by about 0.3 e at most, in perchlorates, where our DFT code's match a calculation with all the electrons."}, "notes": ["Sites are numbered by element in the order of the structure's list, and are given only where an element's atoms differ by 0.05 e or more.", "A Bader charge is not an oxidation state: in a salt it's usually smaller, and in an alloy it also counts how the atoms share the space.", "Our own script averages the atoms' charges, and gives any maximum of the density on a bond between two like atoms of a non-metal or metalloid to those atoms.", "The values leave out spin–orbit coupling."], "caution": "The crystal's structure or ground state is in some doubt; see the notes after the results.", "structure": {"cell": {"a": 3.365, "b": 11.041, "c": 11.225}, "sites": [["Li", "4c", 0, 0.1649, 0.25], ["Ac", "4c", 0, 0.8969, 0.25], ["Zr", "8f", 0, 0.3643, 0.557], ["N", "4a", 0, 0, 0], ["N", "4c", 0, 0.5725, 0.25], ["N", "8f", 0, 0.2599, 0.1063]], "relaxed_in": "r²SCAN", "starting_structure": "a calculated one from the Alexandria database"}, "values": {"mean_charges_e": {"Li": 0.84, "Ac": 2.0, "Zr": 2.31, "N": -1.86}, "charges_of_unlike_sites_e": {"N1": -1.85, "N2": -1.92, "N3": -1.85}, "mean_basin_volumes_Å3": {"Li": 2.5, "Ac": 20.6, "Zr": 11.1, "N": 14.8}}, "ground_state": {"method": "r²SCAN", "program": "our DFT code", "energy_above_hull_meV_per_atom": 0, "magnetic_order": "none"}, "notes_on_the_results": {"notes": ["The remaining notes are on the crystal's structure and ground state.", "In r²SCAN, a gap as narrow as this crystal's is often half the real one, or less."]}, "run_times": {"this_property": ["Our DFT code, r²SCAN single point with Bader charges (16 atoms, 192 k-points): 43 s on 4 vCPUs (Intel Xeon)."]}}